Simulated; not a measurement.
{"formula": "RbUReO6", "space_group": "Imm2", "property": "refractive index and optical absorption", "method": {"name": "r²SCAN+U by independent particles, moved to HSE06's gap, without excitons, local fields, phonons or spin–orbit coupling", "program": "dft", "known_error": "In our test on PbTe, whose gap spin–orbit coupling nearly closes, this method falsely made it a solar cell of 28% efficiency."}, "notes": ["Spin–orbit coupling, which is left out, splits a partly filled f shell, and may change the gap and this spectrum markedly.", "The onsets share the error of HSE06's gap. We have no test on such magnets, and in our tests on four magnetic dioxides of actinides HSE06 missed the measured gap by 0.3 eV on average.", "The remaining notes are on the crystal's structure and ground state.", "The ground state's moments on uranium are the spins alone, without the orbital moments that spin–orbit coupling brings. The real moments on uranium, and their order, may be quite different, or they may vanish.", "The ground state's band edges weren't searched for again with spin–orbit coupling, so its gap with that may be too wide. The ground state's two gaps alone don't show whether spin–orbit coupling has inverted the bands.", "In our tests on UO₂, CeO₂ and CeF₃, the gap in r²SCAN+U was about 1 to 3 eV too narrow (against the measured gaps in Chen and Kaltsoyannis, J. Phys. Chem. C 126, 11426, 2022; Lukens et al., Chemical Science, 2023; and Itoh et al., Journal of Luminescence, 2009).", "r²SCAN+U can choose the wrong magnetic order, or give one to a crystal that really has none."], "caution": "Some of these results are doubtful; see the notes after them.", "values": {"refractive_index_at_long_wavelengths": 3.21, "electronic_permittivity": 11.4, "refractive_index_at_589_nm": 1.57, "refractive_index_at_589_nm_by_polarisation": {"along a": 0.14, "along b": 2.31, "along c": 2.27}, "birefringence_at_long_wavelengths": 2.322, "birefringence_at_589_nm": 2.164, "abbe_number": null, "onset_of_direct_absorption_at_1_per_μm_eV": 1.02, "onset_above_band_gap_eV": 0.21, "onset_of_direct_absorption_at_10_per_μm_eV": 1.06, "direct_absorption_at_589_nm_per_μm": null, "efficiency_of_an_ideal_solar_cell_0.5_μm_thick_by_direct_absorption_percent": 23.3}, "structure": {"cell": {"a": 7.364, "b": 7.801, "c": 10.659}, "sites": [["Rb", "2a", 0, 0, 0], ["Rb", "2b", 0, 0.5, 0.1998], ["U", "4d", 0, 0.25, 0.5791], ["Re", "4c", 0.2506, 0, 0.3288], ["O", "2a", 0, 0, 0.2931], ["O", "2a", 0, 0, 0.6568], ["O", "2b", 0, 0.5, 0.4993], ["O", "2b", 0, 0.5, 0.861], ["O", "8e", 0.215, 0.173, 0.4508], ["O", "8e", 0.2173, 0.3283, 0.7037]], "relaxed_in": "r²SCAN+U (U = 1 eV on uranium)", "starting_structure": "a calculated one from the Alexandria database"}, "ground_state": {"method": "r²SCAN+U", "program": "dft", "energy_above_hull_meV_per_atom": 117, "magnetic_order": "antiferromagnetic"}, "notes_on_the_results": {"notes": ["Spin–orbit coupling takes much of r²SCAN+U's gap, so this spectrum, which lacks it, may be far from the real one.", "Every transition is moved up by 0.69 eV, which makes the least direct gap 0.85 eV, as in HSE06. The band gap in HSE06 is 0.81 eV, and without phonons nothing is absorbed between the two.", "The transition across r²SCAN+U's least direct gap is forbidden or nearly so: its Kane energy 2|p|²/m is under 0.01 eV. No transition at that point up to 3.0 eV higher has a mean Kane energy of 1 eV.", "Some polarisation reaches 1 per μm at 1.00 eV, and at 1.12 eV all of them do, a spread of 0.12 eV. By axis, it is first reached at 1.01 eV along a, 1.04 eV along b and 1.03 eV along c.", "Up to 8 eV, the mean ε₂, smoothed by 0.1 eV, has peaks of 33 at 1.2 eV, 1.8 at 2.8 eV and 7.2 at 4.2 eV.", "Light of 589 nm lies above the direct gap, so the index there is the real part of a complex one, which we haven't tested and which can change fast with the wavelength. The mean index rises by 0.3169 from 656 to 486 nm, for an Abbe number of 1.8, which doesn't count, since the crystal absorbs at or near those wavelengths.", "The mean indices, the absorption, its onsets and the efficiency are from n and k averaged over the three principal polarisations, whose permittivities are the eigenvalues of the complex tensor. The electronic permittivity is the mean of those eigenvalues in the static limit, and so needn't be the mean index squared. At 589 nm the three polarisations have indices of 0.14, 2.27 and 2.31, and coefficients 4πk/λ of 50, 0.58 and 0.69 per μm. Where the polarisations differ much, a real film or powder can be far from their mean, depending on its grains' size and orientation. For the first polarisation, ε₁ is negative, and a flat face would reflect 92% of the light, so the coefficient says how fast light dies away inside the crystal, and not how much of a beam is absorbed. No mean absorption is given at that wavelength, since at least one polarisation both absorbs and has a negative ε₁, with a reflectance of over 90%, so its coefficient is no fair measure of its absorption. Strong transitions at lower photon energies push at least one polarisation's ε₁ near or below zero there. Local fields and those transitions' lifetimes would move and weaken that resonance, so the values at this wavelength are only rough.", "Sunlight (AM1.5G) offers 53.8 mA/cm² above the band gap of 0.81 eV, of which a film 500 nm thick on a mirror, with no reflection at its front, absorbs 48.3. With only the radiative loss of a perfect absorber with that gap, a film's efficiency would be 23.3%. That is as uncertain as the absorption near the edge.", "Part of the solar current comes from photon energies at which a polarisation has a negative ε₁, and a flat face would reflect over 90% of its light. Leaving those k out would lower the efficiency from 23.3 to 20.6%.", "The shift exceeds the gap that it corrects, so the strength of the absorption near the edge is uncertain. Where that absorption is strong, the index is uncertain too, even at long wavelengths. In a magnet one shift for all transitions is crude, and those within an ion's own shell, which colour many such crystals, are missing. With uranium, spin–orbit coupling could lower the edge by anything from almost nothing to about 1.2 eV, and no value from this spectrum is corrected for that. If p, d or f levels of uranium and Re form a band edge, spin–orbit coupling mixes them, which can brighten a weak or forbidden transition, though not one that parity forbids, and can shrink the spread between polarisations. r²SCAN+U misplaces the f levels of uranium, so the transitions from or to them are unreliable.", "The order of its spins splits polarisations that the given structure makes alike, so the spread of the onsets is unsure, and the birefringence may owe something to that order.", "HSE06 can hold up moments and open a false gap in a compound of a 4d or 5d metal that is really a metal, as many ruthenates and molybdates are.", "The remaining notes are on the crystal's structure and ground state.", "The crystal's relaxation began in space group Imma with 18 atoms in the primitive cell, and didn't keep that symmetry."]}, "run_times": {"this_property": ["HSE06 single point with band energies, 3 runs (36 atoms, 16 k-points, spin-polarised): from 7.5 min to 15 min (both of those: bands at 3 k-points) on 32 vCPUs (Intel Xeon), summing to 37 min.", "PBEsol+U single point, 2 runs (36 atoms, 4 k-points, spin-polarised): 18 to 36 s each on 4 vCPUs (Intel Xeon).", "PBEsol+U search for the lowest filling of the orbitals (36 atoms, 4 k-points, spin-polarised, light settings): 3.3 min on 4 vCPUs (Intel Xeon).", "r²SCAN+U single point with independent-particle optics, 2 runs (36 atoms, 192 k-points, spin-polarised): 6.9 min (1 k-point for the optics, 111 empty bands) and 4.1 h (191 empty bands, k·p interpolation between the k-points) on 16 vCPUs (Intel Xeon).", "Together these used 88 vCPU-hours."]}}